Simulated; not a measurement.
{"formula": "Sc2Ni8P", "space_group": "Amm2", "property": "electric field gradients and quadrupole couplings", "method": {"name": "r²SCAN", "program": "our DFT code", "known_error": "In our tests on 74 crystals, none a known magnet or with a U, 83 quadrupole couplings lay typically 10% from the measured ones, but small ones can be far off, and in four salts with nearly degenerate d orbitals Fe's Mössbauer splittings were mostly 1.6 to 3 times too large."}, "notes": ["The gradients are for atoms at rest. Vzz is the tensor's principal value of largest size. A coupling is the size of eQVzz/h, for the isotope's tabulated quadrupole moment Q (Stone, IAEA, INDC(NDS)-0833, 2021). A site's number counts its element's sites in the structure's order.", "The gradients are those of the magnetic state, whose order, uneven filling of the orbitals or slight distortion can give a site a gradient or an asymmetry that the structure's symmetry forbids. Where it makes a site's atoms differ, the largest is given. An NQR line leaves out the hyperfine field of that order, which would split it."], "caution": "Some of these results are doubtful; see the notes after them.", "structure": {"cell": {"a": 3.812, "b": 15.434, "c": 4.752}, "sites": [["Sc", "4d", 0, 0.1208, 0], ["Ni", "2a", 0, 0, 0.4984], ["Ni", "2b", 0.5, 0, 0.8198], ["Ni", "4d", 0, 0.2059, 0.5046], ["Ni", "4e", 0.5, 0.1156, 0.4984], ["Ni", "4e", 0.5, 0.2474, 0.761], ["P", "2b", 0.5, 0, 0.2532]], "relaxed_in": "r²SCAN", "starting_structure": "a calculated one, made by putting other elements into a structure from the Materials Project or the Crystallography Open Database and relaxing it with the learned potential PET-OMat"}, "values": {"sites": {"Sc": {"Vzz_1e21_V_per_m2": 1.85, "asymmetry": 0.65, "Vzz_axis": "along a", "isotope": "45Sc", "quadrupole_coupling_size_MHz": 9.83, "highest_NQR_line_MHz": 2.01}, "Ni1": {"Vzz_1e21_V_per_m2": -0.68, "asymmetry": 0.23, "isotope": "61Ni", "quadrupole_coupling_size_MHz": 2.65, "highest_NQR_line_MHz": 1.33}, "Ni2": {"Vzz_1e21_V_per_m2": 0.3, "asymmetry": 0.91, "isotope": "61Ni", "quadrupole_coupling_size_MHz": 1.17, "highest_NQR_line_MHz": 0.658}, "Ni3": {"Vzz_1e21_V_per_m2": -0.97, "asymmetry": 0.24, "isotope": "61Ni", "quadrupole_coupling_size_MHz": 3.8, "highest_NQR_line_MHz": 1.92}, "Ni4": {"Vzz_1e21_V_per_m2": 1.12, "asymmetry": 0.93, "isotope": "61Ni", "quadrupole_coupling_size_MHz": 4.39, "highest_NQR_line_MHz": 2.49}, "Ni5": {"Vzz_1e21_V_per_m2": -2.42, "asymmetry": 0.32, "isotope": "61Ni", "quadrupole_coupling_size_MHz": 9.46, "highest_NQR_line_MHz": 4.81}, "P": {"Vzz_1e21_V_per_m2": 1.59, "asymmetry": 0.82}}}, "ground_state": {"method": "r²SCAN", "program": "our DFT code", "energy_above_hull_meV_per_atom": 36, "magnetic_order": "ferromagnetic", "kind_of_order_is_decided_in_this_method": false}, "notes_on_the_results": {"notes": ["The gradient at Ni1, Ni2, Ni3, Ni4 and Ni5 is less sure than the known error says. In our repeats of gradients over 0.3 × 10²¹ V/m² that passed our other checks, our DFT code's and VASP's sizes differed by over a quarter at 17 of 48 sites of Ni and 12 of 44 of Ir, against 4% of all others.", "At Ni1, Ni2, Ni3, Ni4, Ni5 and P, a coarser mesh of k-points may change the gradient by up to a quarter, or by 0.04 × 10²¹ V/m² where it is small.", "Where the asymmetry is near 1, Vzz's sign and axis say little.", "The remaining notes are on the crystal's structure and ground state.", "The magnetic order is undecided, since the lowest states are too close to rank with confidence. DFT often gives a metal weak moments that the real one lacks, so this one's may not be real."]}, "run_times": {"this_property": ["Our DFT code, r²SCAN single point with electric field gradients, 2 runs (11 atoms, spin-polarised): 1.7 min (640 k-points) and 2.5 min (1,296 k-points) on 16 vCPUs (AMD EPYC)."]}}